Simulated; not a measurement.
{"fragment": "Al(N(CH3)2)Cp", "formula": "AlC7H11N", "abbreviations": {"Cp": "cyclopentadienyl, C5H5"}, "face": "η₂-CuAl(001)", "about": "Part of a network of reactions for the thermal atomic layer deposition of CuAl on itself. The slab was cut from the crystal at rev-vdW-DF2's lattice (a = 12.064, b = 4.085, c = 6.914 Å), and is 11.3 Å thick, with its lowest 70% of atoms held and Al and Cu outermost. That cell is monoclinic, with β = 124.9°. In rev-vdW-DF2 it had the lowest surface energy of 43 endings of 6 low-index faces that aren't polar, each in its smallest cell, at chemical potentials midway between those of the film's equilibria with its two neighbouring solids. In rev-vdW-DF2's tests of this slab with Cl, CO and an adatom, a finer k-mesh than the energies' moved an energy of adsorption by up to 0.02 eV (1.6%), a wider cell (where the site was the same) by 0.01 eV (1.1%), and more held layers by 0.05 eV (3.6%), where the percentages are of those energies' mean size. The film is taken to be this form of the crystal, though it may grow in another, or be amorphous.", "method": "Plane-wave PAW DFT. rev-vdW-DF2 made the structures and vibrations, from starts that learned potentials proposed, and r²SCAN+rVV10, optB88-vdW and RPBE are single points on those structures. optB88-vdW is close kin to rev-vdW-DF2, so their agreement shows little, and RPBE has no dispersion, so it binds large fragments too weakly. A star marks what is adsorbed. Each fragment is alone in its cell on a clean face, where a film that grows is crowded and rough. Energies are electronic, with no zero-point energy unless they say so. The slab is Al60Cu55, with its lowest 80 atoms held, in a cell of 1.23 nm² by 30 Å, with a dipole correction. Its k-mesh is 2×2 shifted for structures and 3×3 shifted for energies, which are extrapolated from a Gaussian smearing of 0.2 eV. Each energy had a search for lower electronic states. rev-vdW-DF2's also tested for a magnet, and the other methods have spin only where it found one. Free molecules and solids were relaxed in rev-vdW-DF2 too, in cells and meshes of their own, and each method has one cutoff for them and the slab. Atoms count as bonded within 1.22 times the sum of their covalent radii plus 0.1 Å, and hollows of different stacking aren't told apart. Wavenumbers are with the slab held still, so by the reduced mass the stretch of a bond to one of its atoms is too low, by up to about half where that atom is much the lighter.", "search": "The learned potential PET-MAD relaxed 112 starts, which were made by docking it at random sites. It then tried 96 changes to the lowest. Another learned potential relaxed 144 more starts. DFT relaxed 6 of the proposed structures.", "known_errors": ["Against 9 binding energies of H, O and small molecules on Ru, Rh and Ir, derived from measurements, the mean absolute error was 0.33 eV (29% of the mean size) in rev-vdW-DF2, 0.49 (43%) in r²SCAN+rVV10, 0.33 (29%) in optB88-vdW and 0.29 (25%) in RPBE. In rev-vdW-DF2, all of them were too strong. RPBE's error is mostly that of NH₃ and two alkanes, which it binds too weakly or not at all. In rev-vdW-DF2, 7 differences between them of over 0.2 eV (0.61 on average) were 25% off, and 100% had the right sign. So rev-vdW-DF2 missed our pass mark (0.2 eV and 25%, with differences under 50% off and 85% right in sign). Trends between faces are barely tested. No measured case had a halogen, a precursor or a large ligand, or was on Mo or a compound.", "In all 26 whole reactions that were checked against tabulated enthalpies (of metal halides, carbonyls and RuO₄), all four methods put the way from the gaseous precursor to the film too far uphill, by a mean 1.6 to 1.9 eV a molecule (47% to 57% of the mean size). Their spread doesn't show this error, and how it's shared among the steps is unknown.", "A random 75 early fragments were searched again, about three times as hard and from another seed. In rev-vdW-DF2 that found a state over 0.1 eV lower (3% of a mean formation energy) in 6 of them, by at most 0.8 eV. The larger ones among them had had about 50 to 65 starts on PET-MAD, where later ones have 112."], "first_starts_that_became_something_else_on_PET-MAD": {"Al(N(CH3)2)* + (Cp)*": 1}, "formation_energy_eV": {"reaction": "Al(solid) + 7 CH4(g) + NH3(g) → Al(N(CH3)2)(Cp)* + 10 H2(g)", "rev-vdW-DF2": 5.56, "r²SCAN+rVV10": 6.51, "optB88-vdW": 5.23, "RPBE": 8.01, "range": "2.78 eV, 44% of their mean size (1.28 eV without RPBE)", "signs": "agree"}, "in_rev-vdW-DF2": {"bonded": "Al to 3 Al and 2 Cu; N to 1 Al", "bonds_to_the_slab_Å": {"Al1–Cu(s)": [2.56, 2.95], "Al1–Al(s)": [2.64, 2.66, 3.09], "N6–Al(s)": [2.01]}, "own_bonds_Å": {"Al1–N6": 1.98, "C2–N6": 1.49, "N6–C7": 1.49, "Al1–C11": 2.1, "C11–C13": 1.46, "C13–C15": 1.39, "C15–C17": 1.43, "C11–C19": 1.45, "C17–C19": 1.39}, "bader_charge_e": -0.01, "bader_charges_e": {"Al1": 1.59, "C2": 0.28, "N6": -1.5, "C7": 0.28, "C11": -0.5, "C13": -0.1, "C15": -0.06, "C17": -0.08, "C19": -0.08}, "work_function_eV": {"clean": 4.09, "with_it": 3.83}, "d_band_centre_of_the_bonded_atoms_when_clean_eV": -3.59, "largest_move_of_a_slab_atom_Å": 0.39, "poses_and_their_eV_above_it_on_the_structures_mesh": [["Al to 3 Al and 2 Cu; N to 1 Al", 0.0], ["Al to 2 Al and 1 Cu; N to 1 Al", 0.19], ["Al to 3 Al and 2 Cu; N to 1 Al", 0.22], ["Al to 2 Al and 1 Cu; N to 1 Al", 0.23], ["Al to 3 Al and 2 Cu; N to 1 Al; C to 1 Al (×2)", 0.33]], "structure_Å": "Al1 0.00 0.00 1.71; C2 2.24 1.43 2.81; H3 2.83 2.36 2.91; H4 2.01 1.05 3.82; H5 2.86 0.69 2.29; N6 0.99 1.68 2.05; C7 0.20 2.68 2.80; H8 0.74 3.64 2.87; H9 0.01 2.33 3.83; H10 -0.77 2.86 2.30; C11 -0.70 -0.68 3.56; H12 0.14 -0.50 4.24; C13 -1.94 0.09 3.64; H14 -2.02 1.13 3.96; C15 -3.00 -0.73 3.26; H16 -4.04 -0.43 3.18; C17 -2.48 -2.03 2.98; H18 -3.07 -2.90 2.66; C19 -1.11 -2.02 3.18; H20 -0.43 -2.87 3.08; Cu(s) 0.20 0.31 -1.22; Al(s) 1.37 2.30 0.17; Cu(s) -0.93 -1.60 -0.06; Al(s) -2.01 0.70 0.11; Al(s) 1.64 -1.40 0.19"}, "run_times": ["a search for a fragment's poses with the learned potential PET-MAD (135 atoms): 1,629 s on 16 vCPUs (Intel Xeon).", "relaxations with a learned potential, and not DFT (135 atoms): 30 s on one shared H100.", "rev-vdW-DF2 relaxation of a slab, 7 runs (115 to 135 atoms): 109 to 1,421 s each on 16 vCPUs (AMD EPYC, Intel Xeon).", "rev-vdW-DF2 single point on a slab, with a search for lower electronic states, 3 runs (115 to 135 atoms): 36 to 1,721 s each on 16 vCPUs (AMD EPYC, Intel Xeon).", "r²SCAN+rVV10 single point on a slab, with a search for lower electronic states, 2 runs (115 to 135 atoms): 228 to 339 s each on 16 vCPUs (AMD EPYC).", "optB88-vdW single point on a slab, with a search for lower electronic states, 2 runs (115 to 135 atoms): 135 to 269 s each on 16 vCPUs (Intel Xeon).", "RPBE single point on a slab, with a search for lower electronic states, 2 runs (115 to 135 atoms): 85 to 92 s each on 16 vCPUs (AMD EPYC, Intel Xeon).", "rev-vdW-DF2 force constants of an adsorbate by finite differences in the DFT code, 4 runs (135 atoms): 578 to 1,866 s each on 16 vCPUs (AMD EPYC, Intel Xeon)."]}